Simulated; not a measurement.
{"formula": "Fe2RhCu", "space_group": "P4/mmm", "property": "electric field gradients and quadrupole couplings", "method": {"name": "r²SCAN", "program": "dft", "known_error": "In our tests on 74 crystals, none a known magnet or with a U, 83 quadrupole couplings lay typically 10% from the measured ones, but small ones can be far off, and in four salts with nearly degenerate d orbitals Fe's Mössbauer splittings were mostly 1.6 to 3 times too large."}, "notes": ["The gradients are for atoms at rest. Vzz is the tensor's principal value of largest size. A coupling is the size of eQVzz/h, for the isotope's tabulated quadrupole moment Q (Stone, IAEA, INDC(NDS)-0833, 2021).", "The gradients are those of the magnetic state, whose order, uneven filling of the orbitals or slight distortion can give a site a gradient or an asymmetry that the structure's symmetry forbids. Where it makes a site's atoms differ, the largest is given. An NQR line leaves out the hyperfine field of that order, which would split it.", "The remaining notes are on the crystal's structure and ground state.", "r²SCAN puts the magnetic metals Cr, Fe and Co too low in energy beside many of their compounds, so one that has been made can seem unstable, most of all where that element is among its competing phases.", "r²SCAN can give a metal moments that are too large, or that the real one lacks, and can choose the wrong order."], "caution": "Some of these results are doubtful; see the notes after them.", "structure": {"cell": {"a": 3.673, "c": 3.718}, "sites": [["Fe", "2e", 0, 0.5, 0.5], ["Rh", "1a", 0, 0, 0], ["Cu", "1c", 0.5, 0.5, 0]], "relaxed_in": "r²SCAN", "starting_structure": "a calculated one from the Alexandria database"}, "values": {"sites": {"Fe": {"Vzz_1e21_V_per_m2": -3.58, "asymmetry": 0.37}, "Rh": {"Vzz_1e21_V_per_m2": -1.59, "asymmetry": 0.0}, "Cu": {"Vzz_1e21_V_per_m2": 1.73, "asymmetry": 0.0, "Vzz_axis": "along c", "isotope": "63Cu", "quadrupole_coupling_size_MHz": 9.22, "highest_NQR_line_MHz": 4.61}}}, "ground_state": {"method": "r²SCAN", "program": "dft", "energy_above_hull_meV_per_atom": 104, "magnetic_order": "ferromagnetic"}, "notes_on_the_results": {"notes": ["By Löwdin's projections, Cu's d orbitals hold 9.68 electrons, and dxy + dx²−y² − (dxz + dyz)/2 − dz² is −0.01, with z along the axis of Vzz. These counts move charge from anions to cations, so they compare only between sites with like neighbours, and to about 0.03 electron. A positive imbalance makes Vzz more positive, but uneven p orbitals, which aren't counted, often outweigh it.", "At Fe and Rh, a coarser mesh of k-points may change the gradient by up to a quarter, or by 0.04 × 10²¹ V/m² where it is small.", "The remaining notes are on the crystal's structure and ground state.", "The ground state leaves out spin–orbit coupling, which is strong on Rh, and can change or remove the moments, and with them the order and any gap."]}, "run_times": {"this_property": ["r²SCAN single point with electric field gradients, 2 runs (4 atoms, spin-polarised): 38 s (7,680 k-points) and 2.3 min (18,900 k-points) on 16 vCPUs.", "r²SCAN single point (4 atoms, 4,056 k-points, spin-polarised): 2.8 min on 4 vCPUs (Intel Xeon).", "Together these used 58 vCPU-minutes."]}}